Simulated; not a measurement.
{"formula": "MnCuAl", "space_group": "P4/nmm", "property": "relaxed structure and formation energy", "method": {"name": "r²SCAN", "program": "dft", "known_error": "On magnetic metals in our tests, it missed measured formation enthalpies by 0.08 eV per atom and volumes by 2% on average. Its competing phases and elements may have used any of our builds. Put on one zero, their energies agreed within 0.13 meV per atom in nine of ten, but about one magnetic run in fifty ended in another state."}, "notes": ["The hull is built from a list of measured and predicted phases of these elements, in the same method. Most of those were relaxed by a learned potential and then loosely by DFT, which in a few left the potential's cell as it was.", "In our tests the cohesive energies of 22 transition metals missed by 0.4 eV per atom on average, and a compound carries its elements' errors in proportion.", "The states at the Fermi level are averaged over about 0.1 eV.", "The formation energy is relative to antiferromagnetic δ-Mn (lower in r²SCAN than its usual form), fcc Cu and fcc Al.", "Our list of phases has no other structure of this formula, so none was compared.", "r²SCAN can give a metal moments that are too large, or that the real one lacks, and can choose the wrong order.", "r²SCAN's large moments on Mn made several metals' volumes over 5% too large in our tests."], "values": {"formation_energy_eV_per_atom": -0.191, "energy_above_hull_meV_per_atom": 68, "cohesive_energy_eV_per_atom": 3.76, "band_gap_eV": 0.0, "states_at_fermi_level_per_eV_per_atom": 0.38, "unenhanced_sommerfeld_coefficient_mJ_per_K2_per_mol_of_atoms": 0.9, "density_g_per_cm3": 6.14, "volume_Å3_per_atom": 13.11, "magnetic_order": "antiferromagnetic", "kind_of_order_is_decided_in_this_method": true, "net_moment_μB_per_formula_unit": 0.0, "dimensions_of_bonding": 3, "is_polar": false, "nearest_neighbours_Å": {"Cu–Cu": 2.49, "Cu–Al": 2.54, "Mn–Mn": 2.59}, "neighbours": {"Mn": "8 Mn (4 at 2.59 and 4 at 2.93 Å) and 4 Al at 2.65 Å", "Cu": "8 Cu (4 at 2.49 and 4 at 2.93 Å) and 5 Al (4 at 2.54 and 1 at 2.85 Å)", "Al": "5 Cu (4 at 2.54 and 1 at 2.85 Å), 4 Mn at 2.65 Å and 4 Al at 2.93 Å"}, "shortest_distances_of_other_pairs_Å": {"Mn–Cu": 3.12}, "lowest_mixture_of_other_formulas": [{"formula": "Cu2MnAl", "space_group": "Fm-3m", "share_of_atoms": 0.667, "formation_energy_eV_per_atom": -0.227, "structure_is_from": "the Materials Project"}, {"formula": "MnAl", "space_group": "P4/mmm", "share_of_atoms": 0.333, "formation_energy_eV_per_atom": -0.324, "structure_is_from": "the Materials Project"}], "energy_above_that_mixture_meV_per_atom": 68}, "structure": {"origin_choice": 2, "cell": {"a": 2.927, "c": 9.182}, "sites": [["Mn", "2c", 0.25, 0.25, 0.0846], ["Cu", "2c", 0.25, 0.25, 0.4246], ["Al", "2c", 0.25, 0.25, 0.735]], "relaxed_in": "r²SCAN", "before_relaxation": {"source": "a calculated one from the Alexandria database", "space_group": "P4/nmm", "origin_choice": 2, "cell": {"a": 2.772, "c": 9.576}, "sites": [["Mn", "2c", 0.25, 0.25, 0.0675], ["Cu", "2c", 0.25, 0.25, 0.4152], ["Al", "2c", 0.25, 0.25, 0.7614]]}}, "notes_on_the_results": {"notes": ["DFT reaches this structure both by itself and after a learned potential has taken the relaxation's first steps. No distortion of lower symmetry was looked for, except any that an order of spins or orbitals brings, so the crystal may be unstable against one."]}, "run_times": {"relaxation_and_ground_state": ["The learned potential PET-OMat, first guess at the structure, which DFT may not use (6 atoms): 14 s on 4 vCPUs (AMD EPYC).", "r²SCAN single point, 26 runs: from 7 s (6 atoms, 588 k-points, light settings) to 38 s (12 atoms, 392 k-points, spin-polarised, light settings) on 4 vCPUs (AMD EPYC), summing to 7.4 min.", "r²SCAN single point, 11 runs (spin-polarised): from 9 s (12 atoms, 294 k-points, light settings) to 63 s (24 atoms, 320 k-points, light settings) on 16 vCPUs (AMD EPYC), summing to 3.7 min.", "r²SCAN relaxation, 5 runs (6 atoms, spin-polarised): from 10 s (196 k-points, 2 steps) to 41 s (512 k-points, 8 steps) on 4 vCPUs (AMD EPYC), summing to 1.9 min.", "r²SCAN relaxation, 12 runs (spin-polarised): from 9 s (6 atoms, 486 k-points, 7 steps) to 40 s (24 atoms, 128 k-points, 9 steps) on 16 vCPUs (AMD EPYC), summing to 4.2 min.", "r²SCAN single point with band energies (12 atoms, 648 k-points, bands at 155 k-points, spin-polarised): 21 s on 16 vCPUs (AMD EPYC).", "Together these used 2.8 vCPU-hours."]}}